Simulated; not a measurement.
{"series": "F atoms in place of O in amorphous InGaZnO₄ of low density (5.53 g/cm³)", "what_changes": "the site, named by the metals about the O that was taken out", "about": "These values are gathered from the members' own records, and the series may have further members that aren't given here. A pair of members is compared in the methods that have both. The methods disagree on it if two put it in opposite orders, each by more than any stated margin, and it's otherwise too close to tell if one is within that margin. Signs are counted likewise. A percentage is null where the mean size is within the margin. Agreement between methods doesn't show that they're right.", "quantities": [{"quantity": "the level (+1/−1) from the conduction edge, in eV"}, {"quantity": "the formation energy at charge +1, in eV", "methods_and_checks": ["Plane-wave PAW DFT in our DFT code, in periodic amorphous cells of about 72 metal atoms that a learned potential quenched and r²SCAN relaxed. r²SCAN found the structures, and the hybrids are single points there. DD-PBE0 has 1/ε∞ of exact exchange, and HISS is a double range-separated hybrid. Each site is an O that was chosen at random, apart from its cell's others. \"HSE06, relaxed\" is no single point, but has each structure converged again in HSE06. At each charge DFT relaxed starting structures about the site. Where a first round of those gave a form of the wanted sort, with an even number of electrons, a learned potential proposed more. The lowest form of that sort was taken, which needn't be the lowest in the cell. Where hops were searched, it then settled, step by step, into any lower minimum that it reaches with its charge kept, either over less than 0.2 eV or, if that minimum is no hop away, by a way no higher than its lowest hop. The film wasn't annealed about it. At +1 it's the ion F⁻ at the chosen O's site, or within 2.5 Å of it. At −1, r²SCAN searched for a form that traps two further electrons on metals, of which one lies within 4.2 Å of that site or of the ion. Where there is none, or the level (+1/−1) lies over the conduction edge, it's a shallow donor as far as this search shows, and any such trap is at most metastable. Its starts had the ion at or beside its site, so that form and level are for an ion that has had no time to diffuse away. Parting into a neutral vacancy and a distant ion is often lower, and is estimated apart, where both were calculated. That adds the vacancy's formation energy to that of the added ion that is its cell's lowest in r²SCAN, with no interaction or barrier. Charge 0 wasn't searched, since all three traps of one electron that we tested gave it to the band in a larger cell. A formation energy has the Fermi level at the same method's conduction edge, counts F from ½F₂ and O from ½O₂ at rest, and has Kumagai and Oba's correction for a charge's images. A level (q/q′) is the Fermi level at which those charges' lowest forms tie. Unless they say otherwise, levels are counted from the same method's conduction edge in the perfect cell, with its atoms at rest, so a positive one is in the band. The valence edge is that cell's highest filled level, and a level under it means that the holes would rather be in the band. Two charges' forms may lie at different places, and what is calculated from both then includes the energy of that move. A site that has no such form, as one that traps nothing, has no value. At 30 sites of ten such defects in three compositions, r²SCAN's search was repeated with up to twice the starts and other random shakes. Of their 55 forms, 51 kept their energy within 0.05 eV. The other four differed by 0.3 to 0.5 eV (20 to 35% of r²SCAN's mean gap), two each way, so a search can miss a lower form. The two that fell were among the five traps beside F or Cl, so the level (+1/−1) may well be too high, there by 0.15 eV. In cells four times as large, relaxed again in r²SCAN at the lower cutoff and with no new search, 55 formation energies moved by 0.13 eV, and 39 levels by 0.12 (root mean squares; both about 9% of that gap). Those of charged added O, of two holes and of two trapped electrons moved by up to 0.5. At the same structures, 16 r²SCAN levels differed in VASP by 0.04 eV, and 47 formation energies by 0.08 (root mean squares; 3 and 6% of that gap). From each method's conduction edge, 27 two-electron levels of added O, and of N, F or Cl in an O's place, lay on average 0.60 eV higher in r²SCAN than in the RPA with G₀W₀'s edge, and 0.42 higher in HSE06 (20 and 14% of G₀W₀'s gap). DD-PBE0's and HISS's differed from the RPA's by 2 and 4% of it (root mean squares). No energy or level of this defect in an amorphous film was compared with a measurement, so those and their trends with composition are unchecked. In crystals, the enthalpies of making ZnF₂ and GaF₃ from their metals' oxides and F₂, with O₂ given off, were compared with measured ones, at 298 K and with r²SCAN's harmonic modes. HSE06's were 2.5% off (0.05 eV for each F; a root mean square), within our bar of 0.2 eV, r²SCAN's and DD-PBE0's 3%, and HISS's 6%. In crystalline In₂O₃ and ZnO, r²SCAN's search found no form that traps further electrons. That agrees with measured films of In₂O₃ and (Mg,Zn)O, in which F is a shallow donor, though most of their F gives no carrier. HSE06's gap of amorphous InGaZnO₄ is 21% under measured ones, and DD-PBE0's and HISS's are 8 to 9% over."], "members": [{"member": "cell 1, site 111 (InGa2)", "note": "Its own metals are InGa.", "r²SCAN": -1.38, "HSE06": -1.15, "DD-PBE0": -0.72, "HISS": -0.85, "HSE06, relaxed": -1.11}, {"member": "cell 1, site 145 (In3Ga)", "r²SCAN": -1.31, "HSE06": -1.14, "DD-PBE0": -0.71}, {"member": "cell 2, site 116 (In2GaZn)", "note": "Its own metals are InGaZn. A form of it settled lower while its hops were searched.", "r²SCAN": -0.28, "HSE06": -0.04, "HISS": 0.32, "HSE06, relaxed": -0.01}, {"member": "cell 2, site 166 (In3Ga)", "note": "Its own metals are In2Ga.", "r²SCAN": -1.02, "DD-PBE0": -0.4, "HISS": -0.53, "HSE06, relaxed": -0.8}, {"member": "cell 3, site 116 (GaZn2)", "note": "Its own metals are GaZn.", "r²SCAN": -1.61, "HSE06": -1.38, "DD-PBE0": -0.96, "HISS": -1.06, "HSE06, relaxed": -1.33}, {"member": "cell 3, site 93 (InZn2)", "note": "Its own metals are InZn. ", "HISS": -1.0}, {"member": "cell 4, site 130 (In2GaZn)", "note": "Its own metals are InGaZn.", "r²SCAN": -1.0, "HSE06": -0.74, "DD-PBE0": -0.28, "HSE06, relaxed": -0.7}, {"member": "cell 4, site 86 (InGaZn)", "r²SCAN": -0.63, "DD-PBE0": 0.08, "HISS": -0.03, "HSE06, relaxed": -0.33}, {"member": "cell 5, site 152 (In2Zn2)", "note": "Its own metals are In2Zn.", "r²SCAN": -1.15, "HSE06": -0.91, "DD-PBE0": -0.47, "HISS": -0.61}, {"member": "cell 5, site 166 (GaZn3)", "note": "Its own metals are GaZn.", "r²SCAN": -1.28, "HSE06": -1.07, "DD-PBE0": -0.63, "HISS": -0.73}, {"member": "cell 6, site 156 (In3Zn)", "note": "Its own metals are In2Zn.", "r²SCAN": -1.69, "HSE06": -1.58, "DD-PBE0": -1.19, "HISS": -1.49, "HSE06, relaxed": -1.53}, {"member": "cell 6, site 164 (InGaZn2)", "note": "Its own metals are InGaZn.", "r²SCAN": -0.73, "HSE06": -0.53, "DD-PBE0": -0.09, "HISS": -0.22, "HSE06, relaxed": -0.5}, {"member": "cell 7, site 136 (InGaZn)", "note": "Its own metals are InZn.", "r²SCAN": -1.07, "HISS": -0.44, "HSE06, relaxed": -0.78}, {"member": "cell 7, site 152 (InGaZn2)", "note": "Its own metals are InZn. A form of it settled lower while its hops were searched.", "r²SCAN": -1.28, "HSE06": -1.06, "DD-PBE0": -0.62, "HISS": -0.82, "HSE06, relaxed": -1.02}, {"member": "cell 8, site 127 (In4)", "r²SCAN": -0.86, "DD-PBE0": -0.22, "HISS": -0.36, "HSE06, relaxed": -0.63}, {"member": "cell 8, site 85 (In2Zn)", "r²SCAN": -1.23, "HSE06": -1.0, "HISS": -0.64, "HSE06, relaxed": -0.96}]}, {"quantity": "the formation energy at charge −1, in eV", "methods_and_checks": ["Plane-wave PAW DFT in our DFT code, in periodic amorphous cells of about 72 metal atoms that a learned potential quenched and r²SCAN relaxed. r²SCAN found the structures, and the hybrids are single points there. DD-PBE0 has 1/ε∞ of exact exchange, and HISS is a double range-separated hybrid. Each site is an O that was chosen at random, apart from its cell's others. \"HSE06, relaxed\" is no single point, but has each structure converged again in HSE06. At each charge DFT relaxed starting structures about the site. Where a first round of those gave a form of the wanted sort, with an even number of electrons, a learned potential proposed more. The lowest form of that sort was taken, which needn't be the lowest in the cell. Where hops were searched, it then settled, step by step, into any lower minimum that it reaches with its charge kept, either over less than 0.2 eV or, if that minimum is no hop away, by a way no higher than its lowest hop. The film wasn't annealed about it. At +1 it's the ion F⁻ at the chosen O's site, or within 2.5 Å of it. At −1, r²SCAN searched for a form that traps two further electrons on metals, of which one lies within 4.2 Å of that site or of the ion. Where there is none, or the level (+1/−1) lies over the conduction edge, it's a shallow donor as far as this search shows, and any such trap is at most metastable. Its starts had the ion at or beside its site, so that form and level are for an ion that has had no time to diffuse away. Parting into a neutral vacancy and a distant ion is often lower, and is estimated apart, where both were calculated. That adds the vacancy's formation energy to that of the added ion that is its cell's lowest in r²SCAN, with no interaction or barrier. Charge 0 wasn't searched, since all three traps of one electron that we tested gave it to the band in a larger cell. A formation energy has the Fermi level at the same method's conduction edge, counts F from ½F₂ and O from ½O₂ at rest, and has Kumagai and Oba's correction for a charge's images. A level (q/q′) is the Fermi level at which those charges' lowest forms tie. Unless they say otherwise, levels are counted from the same method's conduction edge in the perfect cell, with its atoms at rest, so a positive one is in the band. The valence edge is that cell's highest filled level, and a level under it means that the holes would rather be in the band. Two charges' forms may lie at different places, and what is calculated from both then includes the energy of that move. A site that has no such form, as one that traps nothing, has no value. At 30 sites of ten such defects in three compositions, r²SCAN's search was repeated with up to twice the starts and other random shakes. Of their 55 forms, 51 kept their energy within 0.05 eV. The other four differed by 0.3 to 0.5 eV (20 to 35% of r²SCAN's mean gap), two each way, so a search can miss a lower form. The two that fell were among the five traps beside F or Cl, so the level (+1/−1) may well be too high, there by 0.15 eV. In cells four times as large, relaxed again in r²SCAN at the lower cutoff and with no new search, 55 formation energies moved by 0.13 eV, and 39 levels by 0.12 (root mean squares; both about 9% of that gap). Those of charged added O, of two holes and of two trapped electrons moved by up to 0.5. At the same structures, 16 r²SCAN levels differed in VASP by 0.04 eV, and 47 formation energies by 0.08 (root mean squares; 3 and 6% of that gap). From each method's conduction edge, 27 two-electron levels of added O, and of N, F or Cl in an O's place, lay on average 0.60 eV higher in r²SCAN than in the RPA with G₀W₀'s edge, and 0.42 higher in HSE06 (20 and 14% of G₀W₀'s gap). DD-PBE0's and HISS's differed from the RPA's by 2 and 4% of it (root mean squares). No energy or level of this defect in an amorphous film was compared with a measurement, so those and their trends with composition are unchecked. In crystals, the enthalpies of making ZnF₂ and GaF₃ from their metals' oxides and F₂, with O₂ given off, were compared with measured ones, at 298 K and with r²SCAN's harmonic modes. HSE06's were 2.5% off (0.05 eV for each F; a root mean square), within our bar of 0.2 eV, r²SCAN's and DD-PBE0's 3%, and HISS's 6%. In crystalline In₂O₃ and ZnO, r²SCAN's search found no form that traps further electrons. That agrees with measured films of In₂O₃ and (Mg,Zn)O, in which F is a shallow donor, though most of their F gives no carrier. HSE06's gap of amorphous InGaZnO₄ is 21% under measured ones, and DD-PBE0's and HISS's are 8 to 9% over."], "members": [{"member": "cell 1, site 111 (InGa2)", "note": "Its own metals are InGa. One of its forms is shallow in r²SCAN.", "HSE06": 0.5, "DD-PBE0": 0.07, "HISS": 0.28}, {"member": "cell 1, site 145 (In3Ga)", "note": "Its own metals are In2Ga.", "r²SCAN": 1.05, "HSE06": 0.71, "DD-PBE0": 0.24, "HISS": 0.4}, {"member": "cell 2, site 116 (In2GaZn)", "note": "Its own metals are InGaZn.", "r²SCAN": 1.17, "HISS": 0.41, "HSE06, relaxed": 0.78}, {"member": "cell 2, site 166 (In3Ga)", "note": "Its own metals are In2Ga.", "r²SCAN": 1.22, "HSE06": 1.05, "HISS": 0.72, "HSE06, relaxed": 1.01}, {"member": "cell 3, site 116 (GaZn2)", "note": "Its own metals are Zn2. One of its forms is shallow in r²SCAN.", "DD-PBE0": -0.04, "HISS": 0.3, "HSE06, relaxed": 0.35}, {"member": "cell 3, site 93 (InZn2)", "note": "Its own metals are InZn. ", "HSE06": -0.04, "DD-PBE0": -0.53, "HISS": -0.46, "HSE06, relaxed": -0.06}, {"member": "cell 4, site 130 (In2GaZn)", "note": "Its own metals are InGaZn. One of its forms is shallow in r²SCAN.", "DD-PBE0": -0.07, "HISS": 0.43, "HSE06, relaxed": 0.25}, {"member": "cell 4, site 86 (InGaZn)", "note": "Its own metals are GaZn.", "r²SCAN": 0.49, "HSE06": 0.23, "DD-PBE0": -0.22, "HISS": 0.02, "HSE06, relaxed": 0.2}, {"member": "cell 5, site 152 (In2Zn2)", "note": "Its own metals are InZn2. One of its forms is shallow in r²SCAN.", "HSE06": 0.19, "DD-PBE0": -0.2, "HISS": 0.07}, {"member": "cell 5, site 166 (GaZn3)", "note": "Its own metals are GaZn2. One of its forms is shallow in r²SCAN.", "r²SCAN": 0.03, "HSE06": -0.12, "DD-PBE0": -0.53, "HISS": -0.28, "HSE06, relaxed": -0.17}, {"member": "cell 6, site 156 (In3Zn)", "note": "Its own metals are In2Zn. One of its forms is shallow in r²SCAN.", "r²SCAN": -0.06, "DD-PBE0": -0.7, "HISS": -0.5, "HSE06, relaxed": -0.3}, {"member": "cell 6, site 164 (InGaZn2)", "note": "Its own metals are InGaZn. One of its forms is shallow in r²SCAN."}, {"member": "cell 7, site 136 (InGaZn)", "note": "Its own metals are InZn. One of its forms is shallow in r²SCAN.", "HSE06, relaxed": -0.33}, {"member": "cell 7, site 152 (InGaZn2)", "note": "Its own metals are GaZn. One of its forms is shallow in r²SCAN.", "HSE06": -0.04, "DD-PBE0": -0.47, "HISS": -0.26, "HSE06, relaxed": -0.11}, {"member": "cell 8, site 127 (In4)", "note": "Its own metals are In3.", "r²SCAN": -0.26, "DD-PBE0": -0.94, "HISS": -0.67}, {"member": "cell 8, site 85 (In2Zn)", "note": "Its own metals are In3.", "HSE06": -0.67, "DD-PBE0": -1.14, "HSE06, relaxed": -0.71}]}, {"quantity": "the Fermi level at which the ion at charge +1 would take two electrons and part into a neutral vacancy and a distant ion, from the conduction edge, in eV"}, {"quantity": "the energy of filling the same site's vacancy from ½F₂, from charge 0 to +1, with electrons at the conduction edge, in eV"}, {"quantity": "the energy of filling the same site's vacancy from ½F₂, from charge +2 to +1, with electrons at the conduction edge, in eV"}, {"quantity": "the barrier of the lowest hop found at charge +1 (F moves to another place), in eV"}, {"quantity": "the barrier of the lowest hop found at charge +1 (F changes places with an O), in eV"}]}